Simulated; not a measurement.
{"formula": "Ba4P2O", "space_group": "I4mm", "property": "orbital make-up of the electronic states", "method": {"name": "r²SCAN+rVV10, with Löwdin's projections of the states", "program": "our DFT code", "known_error": "In our tests on 61 crystals, our DFT code and VASP agreed within 0.05 eV on a centre and 1 point on a share nine times in ten, but another choice of orbitals often changes a share by 10 to 60% of itself, and typically moves a centre by 0.1 eV, or by 0.3 for an early metal's d and 0.7 for a metal's p."}, "notes": ["Our DFT code projects the states on free atoms' orbitals, made orthogonal by Löwdin's method, and our own script averages over energy, so counts and shares are approximate.", "A shell's centre is the mean energy of the middle 80% of its filled states, over all its element's atoms, and its marks are the means around their 10% and 90% points. Its count includes its share of the bonds, so a formally empty shell has one too.", "What a shell has below the lowest energy that is counted, as in the 2s bands of N, O and F, is left out, so its count can be short.", "Energies are from the valence-band top, and states are counted down to −12 eV, or −17 for Ba 5p. A shell may have gaps between its marks, so its centre is a mean and needn't be a level. Weight in a distant band can pull a mark far out, and the centre too.", "The shares of the highest filled and the lowest empty state are means over any states that are degenerate with them. Those within 0.3 eV can differ, since a flatter band nearby can outweigh that state.", "The rest of the states lies in shells that aren't named, such as most elements' outer s, or in no orbital, as between the atoms. Most metals' empty p shells aren't projected on, so their neighbours' counts and shares take in part of that weight.", "The empty d shell of Ba is projected on for the shares, and not for the counts.", "The d shell of Ba is wide enough to take in part of the neighbours' states, so its weight in the filled states can be too high.", "These states are calculated without spin–orbit coupling, which would split Ba 5p."], "caution": "The crystal's structure or ground state is in some doubt; see the notes after the results.", "structure": {"cell": {"a": 5.062, "c": 17.093}, "sites": [["Ba", "2a", 0, 0, 0], ["Ba", "2a", 0, 0, 0.3576], ["Ba", "4b", 0, 0.5, 0.1752], ["P", "2a", 0, 0, 0.539], ["P", "2a", 0, 0, 0.8088], ["O", "2a", 0, 0, 0.1551]], "relaxed_in": "r²SCAN+rVV10", "starting_structure": "a guess, made by putting other elements into another crystal's structure, and relaxing or resizing it with learned potentials"}, "values": {"filled_shells": {"Ba 5p": {"electrons_per_atom": 5.9, "centre_eV": -13.08, "lower_mark_eV": -13.7, "upper_mark_eV": -12.2}, "P 3p": {"electrons_per_atom": 4.8, "centre_eV": -0.85, "lower_mark_eV": -1.4, "upper_mark_eV": -0.4}, "O 2p": {"electrons_per_atom": 5.3, "centre_eV": -2.87, "lower_mark_eV": -3.5, "upper_mark_eV": -2.0}}, "shares_within_0.3_eV_of_the_valence_band_top_percent": {"P 3p": 81, "Ba 5d": 12, "O 2p": 1, "the rest": 6}, "shares_within_0.3_eV_of_the_conduction_band_bottom_percent": {"Ba 5d": 90, "P 3p": 6, "the rest": 4}, "shares_of_the_highest_filled_state_percent": {"P 3p": 94, "the rest": 5}, "shares_of_the_lowest_empty_state_percent": {"Ba 5d": 97, "the rest": 3}}, "ground_state": {"method": "r²SCAN+rVV10", "program": "our DFT code", "energy_above_hull_meV_per_atom": 9, "magnetic_order": "none"}, "notes_on_the_results": {"notes": ["The highest energy at which Ba 5p holds most of the states is −11.92 eV, and the next band begins 3.35 eV above that.", "The remaining notes are on the crystal's structure and ground state.", "The crystal lies 9 meV per atom above another structure of this formula, one from the Materials Project in space group Cmce.", "At its size, the gap in r²SCAN+rVV10 is typically 20 to 40% too narrow, by our tests, and can be under half the real one."]}, "run_times": {"this_property": ["Our DFT code, r²SCAN+rVV10 single point with density of states, 2 runs (7 atoms, 5×5×5 k-mesh, 12×12×12 k-mesh for the density of states): 21 to 26 s each on 16 vCPUs (AMD EPYC).", "Of these, the runs added for the analysis of the shells (methods run: r²SCAN+rVV10) used 6.9 vCPU-minutes.", "Of these, the runs added for the analysis of the band edges (methods run: r²SCAN+rVV10) used 5.6 vCPU-minutes.", "A calculation may also rest on runs that weren't added for it."]}}